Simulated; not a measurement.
{"material": "amorphous SiO₂/largely crystalline HfO₂ with an oxide layer of 50% Al and 50% Ca, at 3.6×10¹⁴ cations/cm²", "family": "thinner and thicker dipole layers between amorphous silica and largely crystalline hafnia", "design": {"dopant": "Al", "codopant": "Ca", "share": 50, "cations": 4}, "added_cations_1e14_per_cm2": {"Al": 1.81, "Ca": 1.81}, "method": "Learned potentials made this structure. NEP89 quenched the two films, and PET-MAD relaxed them, and then, with every mass set to 25 u, melted the middle of the stack at 5000 K, held it at 3200 K for 4.5 ps, cooled it to 1400 K in 9 ps and then to 100 K, and relaxed it. r²SCAN at 500 eV (PAW, Γ point, dipole correction) then relaxed it for up to 12 steps, towards 0.12 eV/Å. Atoms tagged 0 stayed where the potentials put them, and those tagged 2 moved as one body. The undoped stacks' and crystalline oxides' values were calculated beforehand in the DFT code, with the same PAW files. A threshold shift is the vacuum step of a blank, which is the same stack with a layer of HfO₂, less this stack's. The blank's layer has as many cations as this one. What HSE06 adds to the blank is taken from a blank with eight. No cell was tested for whether bonds still join the silica to the hafnia.", "check_against_measurements": "At this dose the method failed its check. With La, Al and Y, mean shifts from the blank were 0.165 V off, where predicting no shift gives 0.166, though the three came out in the measured order. From the stack with no layer, which wasn't the check's zero, they were 0.05 V off. The measured values were interpolated or scaled from other doses, and the other elements and quantities are unchecked at this one. Measured with Al alone, in other stacks: +40 mV for each 10¹⁴/cm² (Suarez-Segovia et al., IEEE Electron Device Letters), and +0.12 V for 0.56 nm of its oxide (Zheng et al., IEEE Transactions on Electron Devices, 2022). No measured shift was compared for Ca.", "limits": "There is no silicon channel, gate metal or fixed charge, and the layer was put at the interface by hand. The potentials have no explicit long-range electrostatics. PET-MAD's energies favour large dipoles more than r²SCAN's do, so it probably exaggerates differences between layers. The slab's free faces can set its gap. The melt's height is fixed by an assumed volume for each oxide, which the added thickness mostly repeats.", "note": "This is one small glass. Its step scatters from glass to glass by 0.6 to 1.2 V, depending on the layer, so only the mean of many is a prediction. A state's shares are as the DFT code divides it among the atoms, and another division would give other shares.", "zero_of_the_shifts": "The blank only adds HfO₂ to HfO₂, which should shift nothing, yet its vacuum step lies 0.21 ± 0.05 V from that of the stack with no layer, for an unknown cause. So the zero of these shifts is unsure by about that much, and those from the blank were mostly more negative than the measured ones.", "threshold_shift_of_all_cells_V": {"mean": -0.305, "standard_error": 0.076, "cells": 128, "mean_from_the_stack_with_no_layer": -0.091}, "r2SCAN": {"vacuum_step_hafnia_less_silica_eV": -1.118, "slab_gap_eV": 4.136, "highest_filled_state_shares": {"O": 0.94, "Si": 0.0, "Hf": 0.06, "Ca": 0.0, "Al": 0.0}, "lowest_empty_state_shares": {"O": 0.49, "Si": 0.01, "Hf": 0.46, "Ca": 0.01, "Al": 0.02}, "threshold_shift_V": -0.553, "largest_force_left_eV_per_angstrom": 0.97, "dopants": {"Al": {"effective_coordination_number": 3.87, "oxygen_bond_angstrom": 1.757, "share_of_its_oxygens_on_Si": 0.29, "share_of_its_oxygens_on_Hf": 0.57}, "Ca": {"effective_coordination_number": 4.55, "oxygen_bond_angstrom": 2.367, "share_of_its_oxygens_on_Si": 0.6, "share_of_its_oxygens_on_Hf": 0.5}}, "Si_O_Si_bridges": 44, "oxygens_on_one_Si": 8, "O_O_bonds": 0}, "structure_from_the_learned_potentials": {"cell_angstrom": [10.5, 10.5, 28.0], "elements": "O Si O O O O O O O O O O O Si Si Si O O Si Si O O O O Si Si O Si Si O Si O Si O O O O Si O Si Si O O O Si O O O O O Si O O O O O O O Si O Si O Si O O Si Si Si Si O O O Hf O O Hf Hf O O O O O O O O O O O O Hf O O O Hf O Hf O O O O O O Hf O Hf O O Hf Hf Hf O O Hf O O O Hf Hf O O O O Hf O Hf Hf O Hf O Hf O Hf O O Hf Hf O O O Hf O O O Hf Ca Al O O O O O Al Ca", "tags": "011001110001000011001101111100011001001110000010100101100001111000110011111211222221112122211112112122211122112122221122112121221122211222111212111111111", "positions_angstrom": [[9.02, 7.674, 6.286], [8.171, 7.979, 12.302], [2.985, 7.609, 10.991], [6.569, 7.898, 8.896], [5.704, 0.952, 7.938], [1.397, 0.652, 14.702], [7.529, 6.502, 12.643], [2.802, 1.684, 9.927], [7.184, 9.766, 6.348], [5.627, 4.313, 5.72], [6.888, 3.154, 7.605], [1.418, 3.063, 11.718], [9.786, 10.264, 6.246], [10.114, 6.482, 6.624], [3.222, 9.884, 6.566], [6.782, 3.162, 5.977], [9.52, 7.882, 13.158], [0.805, 6.512, 14.385], [4.653, 4.762, 6.986], [9.652, 3.538, 6.261], [5.742, 6.093, 10.664], [0.633, 7.646, 10.641], [3.261, 10.345, 8.118], [5.983, 2.677, 9.94], [6.204, 5.634, 12.16], [1.898, 6.718, 10.1], [1.789, 9.998, 10.479], [1.088, 10.04, 15.791], [9.175, 4.836, 8.883], [6.327, 1.685, 5.486], [5.993, 0.391, 6.414], [6.914, 10.117, 10.295], [1.749, 8.641, 11.315], [0.166, 2.249, 6.119], [3.303, 5.57, 6.562], [10.302, 4.826, 12.659], [5.41, 5.811, 7.952], [2.508, 6.942, 6.978], [4.838, 9.752, 12.129], [5.788, 2.767, 11.536], [7.673, 8.889, 9.56], [2.224, 7.022, 8.571], [3.272, 8.268, 6.486], [9.987, 6.098, 8.216], [8.67, 9.215, 6.777], [1.891, 0.118, 5.945], [8.436, 8.048, 10.717], [4.352, 3.371, 7.822], [6.363, 1.388, 12.174], [10.084, 5.055, 5.814], [0.534, 0.724, 6.649], [9.84, 4.232, 10.208], [1.067, 7.062, 6.267], [2.796, 1.347, 12.78], [6.608, 4.041, 12.132], [8.748, 9.251, 8.398], [8.274, 3.358, 5.405], [9.363, 3.619, 7.844], [5.638, 2.512, 8.411], [4.196, 3.113, 11.676], [6.294, 10.261, 11.824], [5.194, 5.867, 13.356], [0.502, 4.378, 11.337], [4.597, 10.316, 5.846], [0.81, 0.624, 8.278], [6.348, 6.304, 9.152], [2.814, 2.258, 11.454], [0.438, 7.975, 13.884], [2.168, 0.381, 9.168], [7.698, 5.417, 9.147], [7.348, 9.317, 12.727], [1.697, 5.213, 10.543], [6.979, 7.517, 17.225], [3.607, 7.57, 15.043], [7.457, 8.983, 18.588], [1.977, 0.836, 22.162], [1.906, 10.421, 18.548], [7.002, 6.27, 18.708], [3.726, 7.234, 22.594], [3.726, 10.042, 22.535], [7.225, 10.043, 22.542], [7.228, 1.985, 22.593], [3.727, 4.792, 22.54], [5.765, 1.145, 16.957], [3.539, 8.961, 18.896], [10.464, 6.493, 18.813], [8.967, 4.839, 20.586], [0.187, 8.868, 15.201], [8.975, 7.56, 20.779], [8.976, 0.838, 22.165], [5.475, 10.087, 20.581], [8.855, 1.373, 16.923], [0.347, 4.002, 18.625], [4.06, 2.344, 17.121], [0.258, 9.176, 18.986], [1.977, 6.086, 22.167], [5.391, 8.876, 16.988], [3.165, 4.622, 14.84], [8.966, 10.087, 20.581], [7.23, 3.786, 18.993], [7.224, 4.794, 22.548], [5.476, 4.838, 20.586], [5.478, 0.837, 22.166], [2.021, 6.192, 16.822], [5.273, 5.033, 18.455], [2.056, 2.316, 16.775], [3.726, 1.982, 22.592], [0.227, 3.423, 21.067], [0.072, 2.585, 17.162], [1.669, 5.625, 18.706], [1.974, 4.834, 20.584], [5.613, 3.695, 16.946], [3.728, 8.672, 21.064], [1.977, 2.308, 20.775], [5.477, 7.559, 20.781], [1.974, 10.083, 20.579], [3.634, 7.75, 17.069], [8.896, 5.314, 18.377], [0.224, 10.042, 22.532], [0.227, 7.234, 22.592], [3.764, 0.918, 18.524], [2.414, 9.477, 16.603], [0.227, 8.671, 21.063], [0.369, 0.231, 17.031], [7.227, 3.428, 21.07], [9.23, 0.045, 18.552], [7.228, 7.236, 22.595], [3.727, 3.423, 21.066], [8.842, 3.864, 16.94], [7.261, 2.458, 17.489], [0.228, 1.983, 22.592], [8.975, 6.089, 22.17], [5.479, 2.31, 20.781], [5.287, 6.296, 16.536], [5.575, 10.309, 18.45], [5.478, 6.088, 22.17], [8.977, 2.311, 20.778], [0.225, 4.793, 22.538], [0.221, 1.406, 19.003], [2.293, 2.461, 14.504], [3.777, 3.671, 18.838], [1.976, 7.557, 20.777], [8.552, 6.554, 16.596], [7.226, 8.677, 21.067], [9.231, 5.287, 14.41], [1.641, 5.338, 15.34], [3.71, 6.35, 18.664], [7.306, 0.999, 18.927], [0.631, 3.849, 15.393], [3.961, 1.817, 15.15], [1.53, 8.787, 12.934], [4.37, 5.99, 14.831], [3.643, 9.941, 13.876]]}, "structure_after_r2SCAN": {"cell_angstrom": [10.5, 10.5, 28.0], "elements": "O Si O O O O O O O O O O O Si Si Si O O Si Si O O O O Si Si O Si Si O Si O Si O O O O Si O Si Si O O O Si O O O O O Si O O O O O O O Si O Si O Si O O Si Si Si Si O O O Hf O O Hf Hf O O O O O O O O O O O O Hf O O O Hf O Hf O O O O O O Hf O Hf O O Hf Hf Hf O O Hf O O O Hf Hf O O O O Hf O Hf Hf O Hf O Hf O Hf O O Hf Hf O O O Hf O O O Hf Ca Al O O O O O Al Ca", "tags": "011001110001000011001101111100011001001110000010100101100001111000110011111211222221112122211112112122211122112122221122112121221122211222111212111111111", "positions_angstrom": [[9.02, 7.674, 6.286], [8.053, 8.042, 12.273], [2.95, 7.622, 11.026], [6.569, 7.898, 8.896], [5.704, 0.952, 7.938], [0.589, 1.25, 14.533], [7.512, 6.524, 12.61], [2.739, 1.736, 9.882], [7.184, 9.766, 6.348], [5.627, 4.313, 5.72], [6.888, 3.154, 7.605], [1.478, 3.138, 11.817], [9.786, 10.264, 6.246], [10.114, 6.482, 6.624], [3.222, 9.884, 6.566], [6.782, 3.162, 5.977], [9.377, 8.084, 13.141], [0.624, 6.731, 14.241], [4.653, 4.762, 6.986], [9.652, 3.538, 6.261], [5.708, 6.117, 10.646], [0.614, 7.689, 10.616], [3.261, 10.345, 8.118], [5.947, 2.748, 9.948], [6.114, 5.727, 12.175], [1.876, 6.752, 10.105], [1.791, 10.006, 10.445], [0.684, 10.543, 15.616], [9.175, 4.836, 8.883], [6.327, 1.685, 5.486], [5.993, 0.391, 6.414], [6.88, 10.161, 10.248], [1.728, 8.683, 11.313], [0.166, 2.249, 6.119], [3.303, 5.57, 6.562], [10.347, 4.69, 12.783], [5.41, 5.811, 7.952], [2.508, 6.942, 6.978], [4.698, 9.996, 12.002], [5.759, 2.796, 11.552], [7.646, 8.922, 9.54], [2.224, 7.022, 8.571], [3.272, 8.268, 6.486], [9.987, 6.098, 8.216], [8.67, 9.215, 6.777], [1.891, 0.118, 5.945], [8.396, 8.103, 10.713], [4.352, 3.371, 7.822], [6.428, 1.443, 12.151], [10.084, 5.055, 5.814], [0.534, 0.724, 6.649], [9.825, 4.268, 10.251], [1.067, 7.062, 6.267], [2.549, 1.223, 12.695], [6.448, 4.119, 12.211], [8.748, 9.251, 8.398], [8.274, 3.358, 5.405], [9.363, 3.619, 7.844], [5.638, 2.512, 8.411], [4.155, 2.985, 11.742], [6.203, 10.335, 11.746], [5.118, 6.191, 13.31], [0.487, 4.412, 11.381], [4.597, 10.316, 5.846], [0.81, 0.624, 8.278], [6.348, 6.304, 9.152], [2.789, 2.17, 11.443], [0.31, 8.227, 13.831], [2.168, 0.381, 9.168], [7.698, 5.417, 9.147], [7.124, 9.298, 12.689], [1.653, 5.258, 10.596], [6.691, 8.133, 17.052], [3.454, 8.11, 14.861], [7.162, 9.617, 18.393], [1.647, 1.526, 21.977], [1.55, 11.172, 18.341], [6.706, 6.91, 18.543], [3.396, 7.925, 22.408], [3.396, 10.732, 22.349], [6.894, 10.734, 22.357], [6.898, 2.675, 22.407], [3.396, 5.483, 22.354], [5.364, 1.782, 16.686], [3.247, 9.662, 18.66], [10.196, 7.056, 18.567], [8.636, 5.529, 20.401], [0.064, 9.168, 15.086], [8.645, 8.251, 20.593], [8.645, 1.529, 21.979], [5.145, 10.777, 20.396], [8.507, 1.971, 16.762], [-0.007, 4.567, 18.5], [3.635, 2.954, 16.903], [-0.051, 9.792, 18.853], [1.646, 6.777, 21.981], [5.09, 9.497, 16.763], [3.106, 5.158, 14.85], [8.635, 10.778, 20.395], [6.921, 4.426, 18.776], [6.894, 5.485, 22.362], [5.145, 5.529, 20.4], [5.147, 1.528, 21.981], [1.77, 6.799, 16.636], [4.957, 5.673, 18.262], [1.634, 2.45, 17.078], [3.396, 2.673, 22.407], [-0.103, 4.114, 20.881], [-0.264, 3.096, 17.08], [1.404, 6.176, 18.495], [1.644, 5.525, 20.399], [5.238, 4.293, 16.794], [3.398, 9.363, 20.878], [1.647, 2.998, 20.59], [5.146, 8.25, 20.596], [1.644, 10.774, 20.394], [3.331, 8.391, 16.922], [8.603, 5.927, 18.173], [-0.106, 10.733, 22.347], [-0.103, 7.925, 22.407], [3.533, 1.612, 18.423], [2.139, 10.171, 16.307], [-0.103, 9.362, 20.877], [-0.124, 0.556, 16.86], [6.896, 4.118, 20.884], [8.848, 0.554, 18.355], [6.898, 7.927, 22.41], [3.397, 4.114, 20.881], [8.558, 4.493, 16.67], [6.894, 3.059, 17.292], [-0.102, 2.674, 22.406], [8.645, 6.779, 21.984], [5.148, 3.001, 20.595], [5.041, 6.897, 16.425], [5.193, 10.962, 18.242], [5.147, 6.778, 21.985], [8.646, 3.002, 20.593], [-0.105, 5.483, 22.352], [-0.21, 1.946, 18.834], [1.708, 2.781, 14.008], [3.315, 4.412, 18.574], [1.646, 8.248, 20.592], [8.254, 7.166, 16.423], [6.896, 9.368, 20.881], [9.096, 5.556, 14.429], [1.553, 5.715, 15.288], [3.423, 7.04, 18.497], [6.897, 1.637, 18.717], [0.599, 4.195, 15.395], [3.271, 2.348, 14.988], [1.414, 8.966, 12.87], [4.229, 6.514, 14.738], [3.651, 10.202, 13.914]]}, "run_times": ["melt and quench of 2 cells with the learned potential PET-MAD, 64 runs (153 atoms): 3,004 to 7,152 s each on 4 vCPUs (AMD EPYC).", "r²SCAN relaxation, 128 runs (153 atoms): 80 to 699 s each on 16 vCPUs (AMD EPYC, Intel Xeon).", "HSE06 single point, 4 runs (153 atoms): 375 to 753 s each on 16 vCPUs (AMD EPYC, Intel Xeon)."]}